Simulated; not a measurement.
{"film": "phosphosilicate glass with one P to eight Si", "guest": "Sb", "method": "Plane-wave PAW DFT in our DFT code, at Γ, in fixed periodic cells with one added atom of the guest. Many starts were proposed by a learned potential, and r²SCAN found every structure here, with a cutoff of 330 eV, coarse grids and a held total spin. Energies are single points at those structures, with a free spin and the program's search for lower electronic states, in r²SCAN, r²SCAN+rVV10 and PBEsol at 570 eV, and in HSE06 and DD-PBE0 at 510 eV. (The cutoffs are smooth, and the program's warnings quote their upper ends, 10% higher.) Another method may prefer another site, spin or path than r²SCAN's. DD-PBE0 is PBE0 with 1/ε∞ of exact exchange, here 0.46. A full shell with a wide gap was tested for a magnetic state only in r²SCAN. There is no spin–orbit coupling, and no thermal or zero-point term. A cell's highest filled and lowest empty Kohn–Sham levels are given where they lie at the guest, shifted for its images, which can put them outside the gap.", "cells": "The film is modelled by 5 periodic cells, with no surface, which were chosen from 12 for a low energy and a wide gap. Each was built from chosen groups, with no dangling bond, by Wooten, Winer and Weaire's bond switching on our own rough springs, at a chosen 2.2 g/cm³, so its chemistry is assumed, and a deposited film has more defects. The learned potential PET-MAD-S 1.6 then relaxed each, with or without a brief anneal, and kept whichever of 50 or more local disturbances lowered it, and r²SCAN+rVV10 relaxed it to zero stress. This record uses 3 of them.", "check_against_measurements": "We found no measured energy of solution or charge level to check these against. Ten ions' bonds in silica, two silicate glasses and As₂Se₃ were a mean of 3.7% from those in X-ray absorption, and mostly too long, which missed our mark of 3%. The measured ions have compensating charges nearby, which these lack, and six are in a glass of another composition.", "known_errors": "Cells scatter by a median 0.14 eV, and in 10 trials another seed's first search moved the stablest energy by a mean of 0.15 eV (each about 6% of a typical one), and at worst by 0.65 eV. In cells four times as large, 9 energies at charge +1 moved by a mean of 0.02 eV (about 1%), 16 at +2 by 0.10 eV (2%), and 10 at higher charges by 0.25 eV (5%), and at worst by 0.53 eV. About a tenth of charged sites have a potential that is centred away from the guest, and can be further off. VASP's r²SCAN, at the same structures, differed from 21 energies of solution by a mean of 0.04 eV (1.5%). A search twice as hard found a site over 0.1 eV lower for 16 of 81 charges, and ended that much higher for 3. Real films have rarer and deeper sites, and other defects, than a few small cells do, and their density may differ.", "film_alone": {"atoms_in_a_cell": {"Si": 32, "P": 4, "O": 74}, "density_g_per_cm3": 2.31, "r²SCAN_permittivity_at_Γ_as_a_median_of_three_cells": {"static": 4.0, "optical": 2.19}, "gap_at_Γ_eV": {"r²SCAN": 6.0, "r²SCAN+rVV10": 5.88, "PBEsol": 5.3, "HSE06": 7.1, "DD-PBE0": 10.04}}, "definitions": "An energy of solution is that of moving one atom from its own crystal (rhombohedral Sb, relaxed in each semilocal method on a dense mesh), or from the vacuum, to the lowest site found in a cell. Any electrons go to or from the middle of that method's gap. A real contact sets another Fermi level, and each eV higher adds the charge × 1 eV, so a negative energy needn't mean that the metal dissolves. A charge is the whole cell's, and needn't be the guest's oxidation state. Its images are corrected by Kumagai and Oba's scheme. Charges from −1 to +3 were tried. A learned potential relaxed over 100 starts in a cell, in its voids and its bonds, and at each charge r²SCAN relaxed the lowest few and some others. The guest replaces no atom, so a slow reaction with the film could end lower. A charge has values only if r²SCAN leaves no loose electron, hole or spin in the film in at least half of the cells, though the film's own bonds may take up or give a pair of electrons. A level under 0 or over the gap lies in a band. Two of the film's atoms count as bonded up to 0.33 Å over their covalent radii's sum, unless both are Si, Ge, B or P and they share two or more N, O or C neighbours. A bond is listed as broken or made only if their distance also changes by over 0.5 Å, and a metal's contacts with metals, Si or Ge aren't listed.", "stablest_charge_at_mid-gap": {"r²SCAN": "0", "r²SCAN+rVV10": "0", "PBEsol": "+1", "HSE06": "+1", "DD-PBE0": "+1"}, "its_mean_energy_of_solution_eV": {"from_its_crystal": {"r²SCAN": 2.58, "r²SCAN+rVV10": 2.42, "PBEsol": 2.76}, "from_the_free_atom": {"r²SCAN": 0.04, "r²SCAN+rVV10": -0.37, "PBEsol": -0.34, "HSE06": 0.07, "DD-PBE0": -0.16}}, "references'_moments_μB": {"the_free_atom": 3.0}, "mean_charge_levels_over_the_valence_edge_eV": {"r²SCAN": {"+3/+2": 0.82, "+2/+1": 1.68, "+1/0": 2.94, "0/−1": 4.13}, "r²SCAN+rVV10": {"+3/+2": 0.81, "+2/+1": 1.68, "+1/0": 2.92, "0/−1": 4.12}, "PBEsol": {"+3/+2": 0.7, "+2/+1": 1.51, "+1/0": 2.72, "0/−1": 3.46}, "HSE06": {"+3/+2": 1.67, "+2/+1": 2.56, "+1/0": 3.85, "0/−1": 5.0}, "DD-PBE0": {"+3/+2": 3.32, "+2/+1": 4.4, "+1/0": 5.67, "0/−1": 7.02}}, "methods_agree_on": {"the_stablest_charge": false, "the_sign_from_its_crystal": true, "the_sign_from_the_free_atom": false}, "by_charge": {"−1": {"mean_from_its_crystal_eV": {"r²SCAN": 3.71, "r²SCAN+rVV10": 3.59, "PBEsol": 3.63}, "mean_from_the_free_atom_eV": {"r²SCAN": 1.17, "r²SCAN+rVV10": 0.8, "PBEsol": 0.53, "HSE06": 1.81, "DD-PBE0": 2.5}, "r²SCAN_lowest_sites": {"cell 1": {"from_its_crystal_eV": 3.59, "charge_correction_in_that_eV": 0.31, "film's_bonds_changed": {"broken": {"P–O": 2}, "made": {"Si–O": 1}}, "neighbours_Å": "O 1.99, O 2.04, P 2.63", "guest's_Bader_charge_e": 1.36, "cell's_moment_μB": 0, "highest_filled_level": {"over_the_film's_valence_edge_eV": 3.33, "share_on_the_guest": 0.29}, "lowest_empty_level": {"over_the_film's_valence_edge_eV": 5.92, "share_on_the_guest": 0.45}, "atoms_within_3.6_Å_of_the_guest_xyz": "O 1.25 -1.11 1.08; O -1.65 -1.12 0.38; P 0.43 -1.94 -1.72; O 2.09 1.88 0.74; P -2.88 -0.51 -0.36; O -2.39 -0.04 -1.77; O 0.07 -3.08 -0.58; O -0.92 -1.80 -2.54; P 1.29 -1.68 2.51; O -0.17 3.09 1.48; O -3.50 0.60 0.37; O 3.54 -0.05 -0.60"}, "cell 2": {"from_its_crystal_eV": 3.61, "charge_correction_in_that_eV": 0.34, "film's_bonds_changed": {"broken": {"P–O": 2}, "made": {"Si–O": 1}}, "neighbours_Å": "O 1.97, O 2.00, P 2.64", "guest's_Bader_charge_e": 1.42, "cell's_moment_μB": 0, "highest_filled_level": {"over_the_film's_valence_edge_eV": 3.59, "share_on_the_guest": 0.31}, "lowest_empty_level": {"over_the_film's_valence_edge_eV": 6.38, "share_on_the_guest": 0.41}, "atoms_within_3.6_Å_of_the_guest_xyz": "O 1.41 -1.38 -0.09; O -0.09 0.06 -2.00; P -2.18 -1.47 -0.20; O 2.64 1.06 -1.09; Si -0.23 1.44 -2.78; Si 2.78 -1.35 0.74; O -3.10 -0.57 0.78; O -1.61 0.83 2.76; O -1.77 -2.79 0.69; O 2.95 -0.03 1.67; O -1.32 2.38 -2.03; O 0.18 -2.44 2.45; O 0.96 0.54 3.32"}, "cell 3": {"from_its_crystal_eV": 3.93, "charge_correction_in_that_eV": 0.41, "film's_bonds_changed": "none", "neighbours_Å": "O 2.26, Si 2.50", "guest's_Bader_charge_e": 0.1, "cell's_moment_μB": 0, "highest_filled_level": {"over_the_film's_valence_edge_eV": 4.89, "share_on_the_guest": 0.66}, "atoms_within_3.6_Å_of_the_guest_xyz": "O 0.41 0.19 -2.22; Si 0.20 -2.49 -0.06; O -0.38 -2.51 1.60; P -0.06 -1.13 -2.78; O 0.50 -2.34 -2.10; O 2.18 2.11 1.64; O -1.64 -1.10 -2.86; O 0.35 3.53 0.18; O 1.68 -0.09 3.13; O -2.82 -1.39 1.67"}}}, "0": {"mean_from_its_crystal_eV": {"r²SCAN": 2.58, "r²SCAN+rVV10": 2.42, "PBEsol": 2.82}, "mean_from_the_free_atom_eV": {"r²SCAN": 0.04, "r²SCAN+rVV10": -0.37, "PBEsol": -0.28, "HSE06": 0.37, "DD-PBE0": 0.49}, "r²SCAN_lowest_sites": {"cell 1": {"from_its_crystal_eV": 2.6, "film's_bonds_changed": {"broken": {"P–O": 1}}, "neighbours_Å": "O 2.00, O 2.04, O 2.63", "guest's_Bader_charge_e": 1.42, "cell's_moment_μB": 1.0, "guest's_Hirshfeld_moment_μB": 0.73, "highest_filled_level": {"over_the_film's_valence_edge_eV": 2.4, "share_on_the_guest": 0.64}, "lowest_empty_level": {"over_the_film's_valence_edge_eV": 4.16, "share_on_the_guest": 0.64}, "atoms_within_3.6_Å_of_the_guest_xyz": "O 1.45 0.30 -1.36; O -1.03 1.13 -1.36; O 2.00 -1.38 1.01; O -0.59 2.93 0.87; O -2.99 -0.44 0.91; P 2.54 -0.59 -1.95; P -1.57 0.73 -2.79; O -1.94 -0.82 -2.57; O -0.52 -2.89 -1.78; O 2.03 -2.08 -1.94; O -2.06 1.49 2.50; P 3.37 -0.89 0.77"}, "cell 2": {"from_its_crystal_eV": 2.58, "film's_bonds_changed": "none", "neighbours_Å": "none (the nearest is O at 3.29)", "guest's_Bader_charge_e": 0.11, "cell's_moment_μB": 3.0, "guest's_Hirshfeld_moment_μB": 2.55, "highest_filled_level": {"over_the_film's_valence_edge_eV": 2.57, "share_on_the_guest": 0.78}, "lowest_empty_level": {"over_the_film's_valence_edge_eV": 4.81, "share_on_the_guest": 0.76}, "atoms_within_3.6_Å_of_the_guest_xyz": "O -3.02 1.31 0.12; O 3.14 0.00 -1.36; O 2.35 1.31 2.14"}, "cell 3": {"from_its_crystal_eV": 2.56, "film's_bonds_changed": {"broken": {"P–O": 1}}, "neighbours_Å": "O 1.96, O 2.07, O 2.59", "guest's_Bader_charge_e": 1.42, "cell's_moment_μB": 1.0, "guest's_Hirshfeld_moment_μB": 0.73, "highest_filled_level": {"over_the_film's_valence_edge_eV": 3.03, "share_on_the_guest": 0.65}, "lowest_empty_level": {"over_the_film's_valence_edge_eV": 4.8, "share_on_the_guest": 0.64}, "atoms_within_3.6_Å_of_the_guest_xyz": "O 0.17 0.66 -1.84; O 1.15 1.64 0.51; O -1.39 -1.67 -1.41; O -0.24 0.14 2.86; O 2.87 0.33 -0.65; Si 0.52 -0.24 -3.09; P 2.67 1.79 0.13; O -1.93 1.93 1.75; O 1.23 -1.65 -2.65; Si -0.96 1.59 2.97"}}}, "+1": {"mean_from_its_crystal_eV": {"r²SCAN": 2.65, "r²SCAN+rVV10": 2.44, "PBEsol": 2.76}, "mean_from_the_free_atom_eV": {"r²SCAN": 0.11, "r²SCAN+rVV10": -0.36, "PBEsol": -0.34, "HSE06": 0.07, "DD-PBE0": -0.16}, "r²SCAN_lowest_sites": {"cell 1": {"from_its_crystal_eV": 2.76, "charge_correction_in_that_eV": 0.4, "film's_bonds_changed": "none", "neighbours_Å": "O 2.11", "guest's_Bader_charge_e": 0.84, "cell's_moment_μB": 2.0, "guest's_Hirshfeld_moment_μB": 1.52, "highest_filled_level": {"over_the_film's_valence_edge_eV": 1.56, "share_on_the_guest": 0.69}, "lowest_empty_level": {"over_the_film's_valence_edge_eV": 3.41, "share_on_the_guest": 0.66}, "atoms_within_3.6_Å_of_the_guest_xyz": "O 0.78 1.93 -0.38; O -0.97 -2.52 1.04; O -1.52 -2.33 -1.44; O 2.11 0.36 2.29; O 2.66 -1.65 0.70; O -0.82 -0.31 -3.09; O -2.07 -0.65 2.44; P 0.67 2.80 -1.60; O -2.04 1.87 1.95; O -3.37 0.26 0.23; O -0.25 2.20 -2.67; Si -2.96 0.53 1.79"}, "cell 2": {"from_its_crystal_eV": 2.45, "charge_correction_in_that_eV": 0.39, "film's_bonds_changed": "none", "neighbours_Å": "O 2.12", "guest's_Bader_charge_e": 0.82, "cell's_moment_μB": 2.0, "guest's_Hirshfeld_moment_μB": 1.63, "highest_filled_level": {"over_the_film's_valence_edge_eV": 1.21, "share_on_the_guest": 0.75}, "lowest_empty_level": {"over_the_film's_valence_edge_eV": 3.24, "share_on_the_guest": 0.72}, "atoms_within_3.6_Å_of_the_guest_xyz": "O 1.59 -1.32 0.47; O -2.68 0.77 -0.25; O -1.30 2.47 -1.61; P 1.46 -2.64 1.17; O 0.05 -2.76 1.81; O 0.29 2.90 1.59; O 2.58 1.82 1.65; O 0.80 -0.68 -3.41; Si -2.72 1.70 -1.60"}, "cell 3": {"from_its_crystal_eV": 2.73, "charge_correction_in_that_eV": 0.39, "film's_bonds_changed": {"broken": {"P–O": 1}}, "neighbours_Å": "O 1.91, O 2.01, O 2.23", "guest's_Bader_charge_e": 2.08, "cell's_moment_μB": 0, "highest_filled_level": {"over_the_film's_valence_edge_eV": -0.16, "share_on_the_guest": 0.04}, "lowest_empty_level": {"over_the_film's_valence_edge_eV": 3.14, "share_on_the_guest": 0.55}, "atoms_within_3.6_Å_of_the_guest_xyz": "O -0.24 0.64 -1.78; O 0.70 1.83 0.46; O 2.20 0.15 -0.32; O -1.76 -1.64 -1.28; P 2.27 1.88 0.20; O -2.04 1.57 1.45; O -0.51 0.10 2.92; Si 0.06 -0.29 -3.07; O 0.79 -1.67 -2.55; O 1.56 -1.34 2.76; Si -1.33 1.50 2.90; Si 3.47 -0.93 -0.20"}}}, "+2": {"mean_from_its_crystal_eV": {"r²SCAN": 3.96, "r²SCAN+rVV10": 3.69, "PBEsol": 3.9}, "mean_from_the_free_atom_eV": {"r²SCAN": 1.42, "r²SCAN+rVV10": 0.9, "PBEsol": 0.8, "HSE06": 1.06, "DD-PBE0": 0.46}, "r²SCAN_lowest_sites": {"cell 1": {"from_its_crystal_eV": 4.06, "charge_correction_in_that_eV": 1.3, "film's_bonds_changed": {"broken": {"Si–O": 2}, "made": {"Si–O": 2}}, "neighbours_Å": "O 1.96, O 2.11", "guest's_Bader_charge_e": 1.47, "cell's_moment_μB": 1.0, "guest's_Hirshfeld_moment_μB": 0.7, "highest_filled_level": {"over_the_film's_valence_edge_eV": 0.8, "share_on_the_guest": 0.62}, "lowest_empty_level": {"over_the_film's_valence_edge_eV": 2.57, "share_on_the_guest": 0.61}, "atoms_within_3.6_Å_of_the_guest_xyz": "O -0.35 1.47 1.25; O -1.34 -1.02 1.27; O 1.99 2.01 -0.80; O -0.49 -2.68 -1.24; O 1.25 -2.74 0.65; Si 0.81 2.10 2.19; O -2.70 0.79 -1.43; O 1.96 0.95 2.42; O 3.34 0.08 0.20; P -1.84 -1.00 2.67; O -0.68 1.43 -3.10; O -0.14 -1.11 -3.29; Si 3.12 -0.01 1.80"}, "cell 2": {"from_its_crystal_eV": 4.34, "charge_correction_in_that_eV": 1.58, "film's_bonds_changed": "none", "neighbours_Å": "O 2.08, O 2.30, O 2.44", "guest's_Bader_charge_e": 1.5, "cell's_moment_μB": 1.0, "guest's_Hirshfeld_moment_μB": 0.81, "highest_filled_level": {"over_the_film's_valence_edge_eV": -0.7, "share_on_the_guest": 0.73}, "lowest_empty_level": {"over_the_film's_valence_edge_eV": 1.22, "share_on_the_guest": 0.73}, "atoms_within_3.6_Å_of_the_guest_xyz": "O 1.13 -1.74 -0.17; O 1.87 1.04 0.86; O -0.21 2.27 0.88; Si 1.39 2.66 0.87; O -3.00 0.16 -0.88; P 1.00 -3.12 0.49; O -1.67 1.91 -2.22; O -0.40 -3.21 1.13; Si 3.16 0.21 1.57; O 2.40 -0.91 2.45"}, "cell 3": {"from_its_crystal_eV": 3.49, "charge_correction_in_that_eV": 1.49, "film's_bonds_changed": {"broken": {"Si–O": 1}, "made": {"Si–O": 1}}, "neighbours_Å": "O 2.07, O 2.10, O 2.60", "guest's_Bader_charge_e": 1.52, "cell's_moment_μB": 1.0, "guest's_Hirshfeld_moment_μB": 0.73, "highest_filled_level": {"over_the_film's_valence_edge_eV": 0.82, "share_on_the_guest": 0.63}, "lowest_empty_level": {"over_the_film's_valence_edge_eV": 2.62, "share_on_the_guest": 0.62}, "atoms_within_3.6_Å_of_the_guest_xyz": "O -1.07 0.15 1.76; O 1.63 0.54 1.21; O 1.55 1.13 -1.76; O -0.43 -0.29 -2.70; O -0.25 2.92 0.02; O -1.49 -2.62 0.08; P -1.08 -0.92 2.83; O 1.23 -2.97 -0.03; Si 0.66 0.87 -3.12; O 0.29 -1.62 2.93; P 2.66 1.64 1.30"}}}, "+3": {"mean_from_its_crystal_eV": {"r²SCAN": 6.15, "r²SCAN+rVV10": 5.82, "PBEsol": 5.85}, "mean_from_the_free_atom_eV": {"r²SCAN": 3.61, "r²SCAN+rVV10": 3.03, "PBEsol": 2.75, "HSE06": 2.94, "DD-PBE0": 2.16}, "r²SCAN_lowest_sites": {"cell 1": {"from_its_crystal_eV": 6.34, "charge_correction_in_that_eV": 3.1, "film's_bonds_changed": {"broken": {"Si–O": 2}, "made": {"Si–O": 2}}, "neighbours_Å": "O 1.93, O 2.01, O 2.48, O 2.50", "guest's_Bader_charge_e": 2.12, "cell's_moment_μB": 0, "lowest_empty_level": {"over_the_film's_valence_edge_eV": 1.36, "share_on_the_guest": 0.54}, "atoms_within_3.6_Å_of_the_guest_xyz": "O -0.35 1.64 0.95; O -1.09 -0.95 1.39; O -2.08 0.62 -1.19; O 1.71 0.49 1.75; Si 0.92 1.98 1.94; O -0.12 -2.79 -1.23; O 1.60 -2.67 0.64; O -0.23 1.27 -2.97; O 2.50 1.94 -0.92; P -1.67 -0.99 2.79; O 0.36 -1.23 -3.23; Si -1.73 1.64 -2.54"}, "cell 2": {"from_its_crystal_eV": 6.22, "charge_correction_in_that_eV": 2.9, "film's_bonds_changed": {"broken": {"Si–O": 2}, "made": {"Si–O": 2}}, "neighbours_Å": "O 1.89, O 1.97, O 2.13", "guest's_Bader_charge_e": 2.1, "cell's_moment_μB": 0, "lowest_empty_level": {"over_the_film's_valence_edge_eV": 2.54, "share_on_the_guest": 0.54}, "atoms_within_3.6_Å_of_the_guest_xyz": "O 1.62 -0.57 0.79; O -0.04 -1.41 -1.36; O 1.14 1.44 -1.07; O -0.69 3.05 -0.71; P 0.82 2.93 -1.01; Si 3.20 -0.54 0.39; Si 0.76 -2.31 -2.41; O -2.95 1.78 -0.99"}, "cell 3": {"from_its_crystal_eV": 5.88, "charge_correction_in_that_eV": 3.43, "film's_bonds_changed": {"broken": {"Si–O": 1}, "made": {"Si–O": 1}}, "neighbours_Å": "O 2.01, O 2.03, O 2.23, O 2.50", "guest's_Bader_charge_e": 2.17, "cell's_moment_μB": 0, "lowest_empty_level": {"over_the_film's_valence_edge_eV": 0.84, "share_on_the_guest": 0.57}, "atoms_within_3.6_Å_of_the_guest_xyz": "O -0.98 -0.15 1.75; O 1.69 0.07 1.11; O -0.17 2.21 0.14; O 1.61 0.70 -1.79; O -0.36 -0.73 -2.69; P -1.00 -1.29 2.78; O -1.32 -2.96 0.03; P 2.79 1.14 1.26; Si 0.73 0.39 -3.19; O -2.75 1.88 -0.37; Si -1.74 2.95 0.28; O 0.38 -1.98 2.82; Si 1.10 3.29 0.50; O 1.33 -3.33 -0.08; O 2.08 2.48 1.55"}}}}, "doubts": ["Some of these results are doubtful; see the notes after them."], "notes_on_the_results": {"doubts": ["At charge 0, the cells' sites rank quite differently in PBEsol than in r²SCAN, so the mean there is probably too high, and its levels unsure."]}, "run_times": ["the guest's starting places, by geometry alone, 3 runs: 9 to 18 s each on 4 vCPUs (AMD EPYC, Intel Xeon).", "relaxations with a learned potential, and not DFT, 30 runs (111 atoms): 6 to 30 s each on one shared H100.", "relaxations at each charge, in r²SCAN at the searches' cutoff, in our DFT code, 3 runs (111 atoms): 2,795 to 3,055 s each on 8 vCPUs (AMD EPYC).", "single points in r²SCAN, then r²SCAN+rVV10, then PBEsol, with the search for lower states, in our DFT code, 18 runs (110 to 111 atoms): 50 to 1,005 s each on 8 vCPUs (AMD EPYC, Intel Xeon).", "single points in HSE06, then DD-PBE0, with the search for lower states, in our DFT code, 3 runs (110 atoms): 14 to 17 s each on one H200.", "single points in HSE06, then DD-PBE0, with the search for lower states, in our DFT code, 15 runs (111 atoms): 15 to 44 s each on one H100.", "relaxations of the film with the guest taken out, in r²SCAN at the searches' cutoff, in our DFT code, 3 runs (110 atoms): 333 to 987 s each on 4 vCPUs (AMD EPYC 9755, Intel Xeon).", "single points in r²SCAN, with the search for lower states, in our DFT code, 2 runs (110 atoms): 86 to 245 s each on 8 vCPUs (AMD EPYC 9755, Intel Xeon).", "the free atom in r²SCAN, in our DFT code (1 atoms): 38 s on 8 vCPUs (AMD EPYC).", "the free atom in r²SCAN+rVV10, in our DFT code (1 atoms): 64 s on 8 vCPUs (AMD EPYC).", "the free atom in PBEsol, in our DFT code (1 atoms): 25 s on 8 vCPUs (AMD EPYC).", "the free atom in HSE06, in our DFT code (1 atoms): 30 s on 8 vCPUs (AMD EPYC).", "the free atom in DD-PBE0, in our DFT code (1 atoms): 43 s on 8 vCPUs (Intel Xeon).", "the guest's own crystal, relaxed in r²SCAN, in our DFT code (2 atoms): 23 s on 8 vCPUs (AMD EPYC).", "the guest's own crystal, relaxed in r²SCAN+rVV10, in our DFT code (2 atoms): 21 s on 8 vCPUs (AMD EPYC).", "the guest's own crystal, relaxed in PBEsol, in our DFT code (2 atoms): 15 s on 8 vCPUs (AMD EPYC)."]}